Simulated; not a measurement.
{"title": "Mg (adatom) + In (top layer) → Mg (top layer) + In (adatom), on InP(110), with its path", "sort": "an adatom's exchange into the top layer", "process": "epitaxy on InP from the vapour, or its doping, pretreatment or contamination", "equation": "Mg (adatom) + In (top layer) → Mg (top layer) + In (adatom)", "surface": "InP(110): unreconstructed, and the face of cleavage rather than the usual one of growth. It is clean. Before the step it holds one adatom, in the lowest place that was found outside the top layer. The displaced atom ends wherever the lowest path that was found leaves it, which needn't be its own lowest place.", "series": [{"series": "an adatom's exchange into the top layer, as the dopant changes (its sublattice: cation sites; crystal: InP; face: (110); cover: none)", "what_changes": "the dopant", "here": "Mg"}, {"series": "an adatom's exchange into the top layer, as the crystal changes (dopant: Mg; its sublattice: cation sites; face: (110); cover: none)", "what_changes": "the crystal", "here": "InP"}], "method": {"slab": "The slab has 5 atomic layers, and was built at the bulk's r²SCAN+rVV10 lattice constants. Its lowest layer is held, as is the underside's ending of H. The top's reconstruction and cover were chosen, and weren't tested against others. For this record DFT relaxed all but the 24 held atoms of the slab's 73 (In₃₀MgP₃₀H₁₂), in a periodic cell of 12.49 by 11.77 Å at 90° (1.47 nm²) that is 25 Å high.", "dft": "Plane-wave PAW DFT in our DFT code, with a cutoff of 510 eV (around which the plane waves fade out), a 2×2 mesh of k-points shifted from Γ by 0.5 and 0.5 of a step, Gaussian smearing of 0.02 eV and a dipole correction. Structures were converged on r²SCAN+rVV10's own forces, to 0.03 eV/Å unless a doubt says otherwise, by our optimiser, in which a learned potential only chooses the next point. Each energy is then a single point with a search for lower electronic states, magnetic ones included. The values in HSE06-D3(BJ), rev-vdW-DF2 and RPBE are such single points on r²SCAN+rVV10's structures, and not those methods' own minima or saddles. RPBE has no dispersion term, so can put a state that dispersion binds, as it does a large adsorbed molecule, far too high.", "search": "Paths were searched with the potential PET-MAD (PET-MAD-S 1.6, learned from r²SCAN without spin), with D3(BJ) added. It relaxed 30 chains of images to 6 given ends, and found 24 paths, repeats included. 4 of the lowest paths were then tried in DFT. The record gives one that runs downhill from the gas if there is one, and otherwise the lowest, preferring those without side reactions. Each saddle has a negative curvature in DFT, and was followed down on both sides. A lower path, or another reaction altogether, may exist.", "zero_point_terms": "They are harmonic, from the vibrations of 6 atoms at and around the reacting bonds, with all the others held. Each is for r²SCAN+rVV10's own states, and needn't suit a method whose value is between others.", "warnings": "The optimiser's points go through the program's interface for dynamics, which can warn of a trajectory's energy whenever the search jumps to an unrelated structure. A real change of electronic state at a given structure shows against its single point, and is then listed as a doubt."}, "known_errors": ["This sort of step hasn't been checked against measurements. Where 17 of our saddles' energies from the gas were set against experiments, mostly for small molecules on silicon and metals, r²SCAN+rVV10 was off by 0.38 eV on average (70% of their mean size), and too low in 16. On the same structures the error was 0.30 eV (55%) in rev-vdW-DF2, 0.28 eV (51%) in RPBE.", "In 94 random steps of this kind, a second search with two to four times the tries found a path more than 0.1 eV lower, or one with no barrier, in 6, where barriers averaged 1.0 eV. Six slower ones hadn't ended, and neither search can find a mechanism that wasn't among its routes.", "On our structures, mostly of non-metals, VASP's single points repeated 133 of r²SCAN+rVV10's barriers to 0.008 eV on average (1% of their mean size), and 159 reaction energies to 0.012 eV (1%). A finer k-mesh moved such values by under 0.01 eV on average (under 1%), and by 0.17 eV at most.", "Energies are electronic ones, extrapolated to no smearing, with no zero-point, thermal or entropy terms and no spin–orbit coupling. They hold for this slab and coverage, and the slab's size wasn't varied for this case."], "doubts": ["Some of these results are doubtful; see the notes after them."], "reacting_bonds": {"site_and_mechanism": "the Mg adatom takes a top In atom's place, and pushes it out onto the surface"}, "outcome": "4 saddles were found on the path.", "values": [{"quantity": "barrier", "definition": "The energy of saddle 2 less that of the surface before the step. It's the path's largest rise from a minimum to a later saddle.", "eV": {"r²SCAN+rVV10": 0.86, "HSE06-D3(BJ)": 0.83, "rev-vdW-DF2": 0.73, "RPBE": 0.73}, "agreement": "The slab's 3 methods with dispersion span 0.13 eV, or 15% of r²SCAN+rVV10's value.", "zero_point_term_to_add_eV": {"r²SCAN+rVV10": -0.01}}, {"quantity": "reverse barrier", "definition": "The energy of saddle 2 less that of the path's end. It's the largest such rise on the way back from the path's end.", "eV": {"r²SCAN+rVV10": 1.58, "HSE06-D3(BJ)": 1.55, "rev-vdW-DF2": 1.44, "RPBE": 1.43}, "agreement": "The slab's 3 methods with dispersion span 0.14 eV, or 9% of r²SCAN+rVV10's value.", "zero_point_term_to_add_eV": {"r²SCAN+rVV10": -0.02}}, {"quantity": "reaction energy", "definition": "The energy of the path's end less that of the surface before the step. It's negative where the step releases energy. The product is the minimum in which this path ends, and may not be the lowest.", "eV": {"r²SCAN+rVV10": -0.72, "HSE06-D3(BJ)": -0.72, "rev-vdW-DF2": -0.71, "RPBE": -0.7}, "agreement": "The slab's 3 methods with dispersion agree on the sign, and span 0.01 eV, or 1% of r²SCAN+rVV10's value. RPBE, without dispersion, has the same sign as r²SCAN+rVV10.", "zero_point_term_to_add_eV": {"r²SCAN+rVV10": 0.0}}], "rate_constants": {"about": "log₁₀ of rates in s⁻¹ over one saddle at one site, by harmonic transition-state theory. Each takes its method's energies, and r²SCAN+rVV10's quantum vibrations of the atoms that the zero-point terms cover, with those under 50 cm⁻¹ raised to that. The spread is that of the methods with dispersion. It isn't the whole error, since tunnelling, other paths, anharmonic motion and the other atoms' entropy are left out. None is given where a barrier is too low for the theory, or from a molecule that the method binds by under 3kT. They haven't been checked against measurements, and aren't rates of growth or etching.", "tables": [{"of": "From the surface before the step over saddle 2.", "rates": [{"celsius": 400, "log10_per_second": {"r²SCAN+rVV10": 6.6, "HSE06-D3(BJ)": 6.8, "rev-vdW-DF2": 7.6, "RPBE": 7.6}, "spread_in_decades": 1.0}, {"celsius": 550, "log10_per_second": {"r²SCAN+rVV10": 7.8, "HSE06-D3(BJ)": 7.9, "rev-vdW-DF2": 8.6, "RPBE": 8.6}, "spread_in_decades": 0.8}, {"celsius": 700, "log10_per_second": {"r²SCAN+rVV10": 8.6, "HSE06-D3(BJ)": 8.7, "rev-vdW-DF2": 9.3, "RPBE": 9.3}, "spread_in_decades": 0.7}]}, {"of": "Backwards from the path's end over saddle 2.", "rates": [{"celsius": 400, "log10_per_second": {"r²SCAN+rVV10": 1.3, "HSE06-D3(BJ)": 1.6, "rev-vdW-DF2": 2.4, "RPBE": 2.4}, "spread_in_decades": 1.1}, {"celsius": 550, "log10_per_second": {"r²SCAN+rVV10": 3.5, "HSE06-D3(BJ)": 3.7, "rev-vdW-DF2": 4.4, "RPBE": 4.4}, "spread_in_decades": 0.9}, {"celsius": 700, "log10_per_second": {"r²SCAN+rVV10": 5.0, "HSE06-D3(BJ)": 5.1, "rev-vdW-DF2": 5.7, "RPBE": 5.7}, "spread_in_decades": 0.7}]}]}, "notes": ["HSE06-D3(BJ)'s values are less sure, since the program warned of saddle 2 (dispersion reference change)."], "states": {"about": "All of these are r²SCAN+rVV10's, unless a key names another method. An atom's number is its place in the cell, and a bonded neighbour is any atom within about 1.3 times the sum of the covalent radii, which at a saddle can be a mere contact. Energies count from the surface before the step, with any arriving gas far away. An imaginary wavenumber is from DFT's curvature along a direction that the optimiser's model gave, so its size is a lower limit. Atoms' moments are Hirshfeld's. A slab's gap and edges are those of the whole thin slab at its k-points, surface states and underside included, so they aren't the material's own. Those points omit Γ, so they can overstate even the slab's gap, and serve only to compare states. The dipole is the whole cell's, and is positive where its positive end is on top.", "in_order": [{"state": "the surface before the step", "is": "a minimum", "energy_eV": 0.0, "bonded_neighbours_Å": {"In1": "P13 2.45, P10 2.51, P12 2.51, Mg73 3.36", "Mg73": "P10 2.66, P12 2.67, In7 2.76, In1 3.36"}, "bader_charges_e": {"In1": 0.86, "Mg73": 1.42}, "gap_eV": {"r²SCAN+rVV10": 1.36, "HSE06-D3(BJ)": 1.71}, "band_edges_from_the_vacuum_eV": {"r²SCAN+rVV10": {"highest_filled": -4.8, "lowest_empty": -3.43}, "HSE06-D3(BJ)": {"highest_filled": -4.95, "lowest_empty": -3.24}}, "dipole_e_Å": 0.19}, {"state": "the path's start", "is": "a minimum", "energy_eV": 0.0}, {"state": "saddle 1", "is": "a saddle", "imaginary_wavenumber_per_cm": 98, "bonded_neighbours_Å": {"In1": "P13 2.62, P12 2.72, P10 2.72", "Mg73": "P10 2.52, P12 2.52, P19 2.78"}, "bader_charges_e": {"In1": 0.68, "Mg73": 1.44}, "moments_muB": {"cell": 0.0, "In1": -0.5, "In7": 0.28, "Mg73": 0.27}, "gap_eV": {"r²SCAN+rVV10": 0.47, "HSE06-D3(BJ)": 0.71}, "dipole_e_Å": 0.05}, {"state": "intermediate 1", "is": "a minimum", "energy_eV": 0.81, "other_bonds_since_the_reactants": "P19–Mg73 formed, and In7–Mg73 parted"}, {"state": "saddle 2", "is": "a saddle", "energy_eV": 0.86, "imaginary_wavenumber_per_cm": 30, "bonded_neighbours_Å": {"In1": "P13 2.78, Mg73 3.11", "Mg73": "P12 2.39, P10 2.39, P19 2.72, In22 3.01, In24 3.02, In1 3.11"}, "bader_charges_e": {"In1": 0.45, "Mg73": 1.6}, "gap_eV": {"r²SCAN+rVV10": 1.68, "HSE06-D3(BJ)": 2.05}, "dipole_e_Å": -0.02, "other_bonds_since_the_reactants": "In22–Mg73 and In24–Mg73 formed, and In1–P10, In1–P12 and In7–Mg73 parted"}, {"state": "intermediate 2", "is": "a minimum", "energy_eV": -0.29, "bonded_neighbours_Å": {"In1": "P4 2.90, P6 2.90, Mg73 3.19", "Mg73": "P12 2.49, P10 2.49, P13 2.56, In1 3.19"}, "bader_charges_e": {"In1": 0.5, "Mg73": 1.57}, "gap_eV": {"r²SCAN+rVV10": 1.81, "HSE06-D3(BJ)": 2.24}, "dipole_e_Å": 0.16, "other_bonds_since_the_reactants": "In1–P4, In1–P6 and P13–Mg73 formed, and In1–P10, In1–P12, In1–P13 and In7–Mg73 parted"}, {"state": "saddle 3", "is": "a saddle", "energy_eV": 0.24, "imaginary_wavenumber_per_cm": 21, "bonded_neighbours_Å": {"In1": "P12 2.66, Mg73 3.37, In3 3.54", "Mg73": "P10 2.46, P13 2.46, P12 2.57, In1 3.37"}, "bader_charges_e": {"In1": 0.53, "Mg73": 1.57}, "gap_eV": {"r²SCAN+rVV10": 1.43, "HSE06-D3(BJ)": 1.87}, "dipole_e_Å": 0.34, "other_bonds_since_the_reactants": "P13–Mg73 formed, and In1–P10, In1–P13 and In7–Mg73 parted"}, {"state": "intermediate 3", "is": "a minimum", "energy_eV": -0.61, "bonded_neighbours_Å": {"In1": "P10 2.79, P12 2.80, In7 3.07, Mg73 3.50", "Mg73": "P13 2.43, P12 2.49, P10 2.49, In1 3.50"}, "bader_charges_e": {"In1": 0.55, "Mg73": 1.59}, "gap_eV": {"r²SCAN+rVV10": 1.61, "HSE06-D3(BJ)": 1.96}, "dipole_e_Å": 0.24, "other_bonds_since_the_reactants": "In1–In7 and P13–Mg73 formed, and In1–P13 and In7–Mg73 parted"}, {"state": "saddle 4", "is": "a saddle", "energy_eV": -0.26, "imaginary_wavenumber_per_cm": 36, "bonded_neighbours_Å": {"In1": "P12 2.62, In24 3.50", "Mg73": "P10 2.47, P13 2.47, P12 2.52"}, "bader_charges_e": {"In1": 0.51, "Mg73": 1.59}, "gap_eV": {"r²SCAN+rVV10": 1.54, "HSE06-D3(BJ)": 1.97}, "dipole_e_Å": 0.25, "other_bonds_since_the_reactants": "P13–Mg73 formed, and In1–P10, In1–P13, In1–Mg73 and In7–Mg73 parted"}, {"state": "the path's end", "is": "a minimum", "energy_eV": -0.72, "bonded_neighbours_Å": {"In1": "P12 2.72, P11 2.86, In9 3.01, In3 3.54", "Mg73": "P10 2.49, P13 2.51, P12 2.58"}, "bader_charges_e": {"In1": 0.54, "Mg73": 1.59}, "gap_eV": {"r²SCAN+rVV10": 1.8, "HSE06-D3(BJ)": 2.15}, "dipole_e_Å": 0.22, "other_bonds_since_the_reactants": "In1–In9, In1–P11 and P13–Mg73 formed, and In1–P10, In1–P13, In1–Mg73 and In7–Mg73 parted"}]}, "structures": {"about": "Positions in Å of the reacting groups and the atoms that hold them, with the vacuum along +z. The slab is periodic in its plane, so two bonded atoms may be printed a cell apart. The minima and saddles are r²SCAN+rVV10's.", "the path's start": "In1 0.00 -0.30 15.16; In3 -4.20 -0.53 15.34; In7 0.00 -6.00 16.04; In9 -4.13 -6.42 15.39; P10 1.97 -1.70 15.86; P11 -6.24 -1.82 16.01; P12 -1.97 -1.69 15.86; P13 0.00 1.52 13.52; P19 0.00 -4.63 13.70; In22 2.01 -3.10 13.63; In24 -2.01 -3.09 13.63; Mg73 0.00 -3.31 16.65", "saddle 1": "In1 0.01 0.23 16.01; In3 -4.20 -0.62 15.38; In7 0.00 -6.31 15.51; In9 -4.15 -6.40 15.31; P10 1.97 -1.66 15.90; P11 -6.24 -1.91 16.03; P12 -1.96 -1.66 15.89; P13 0.00 1.37 13.65; P19 0.00 -4.46 13.67; In22 2.09 -2.93 13.65; In24 -2.09 -2.93 13.64; Mg73 0.00 -3.21 16.16", "saddle 2": "In1 0.01 0.57 16.53; In3 -4.21 -0.46 15.31; In7 0.01 -6.39 15.32; In9 -4.15 -6.43 15.32; P10 2.30 -1.86 16.01; P11 -6.24 -1.75 15.97; P12 -2.28 -1.84 16.01; P13 0.01 1.25 13.83; P19 0.00 -4.38 13.75; In22 2.25 -2.99 13.69; In24 -2.25 -2.99 13.70; Mg73 0.00 -2.40 15.61", "saddle 3": "In1 -1.94 0.36 17.75; In3 -4.28 -0.47 15.22; In7 0.00 -6.42 15.34; In9 -4.17 -6.43 15.33; P10 2.09 -1.80 16.02; P11 -6.26 -1.76 15.96; P12 -2.11 -1.58 15.94; P13 0.02 1.38 13.69; P19 0.00 -4.50 13.70; In22 2.09 -3.01 13.80; In24 -2.08 -3.03 13.75; Mg73 0.13 -0.52 15.25", "saddle 4": "In1 -2.05 -3.83 17.00; In3 -4.30 -0.46 15.28; In7 -0.02 -6.42 15.34; In9 -4.16 -6.44 15.31; P10 2.09 -1.81 16.05; P11 -6.26 -1.78 15.99; P12 -2.07 -1.53 15.75; P13 0.02 1.36 13.70; P19 -0.01 -4.49 13.70; In22 2.07 -2.99 13.81; In24 -2.07 -2.98 13.60; Mg73 0.16 -0.41 15.42", "the path's end": "In1 -4.11 -3.52 16.72; In3 -4.17 -0.33 15.17; In7 0.00 -6.37 15.34; In9 -4.17 -6.28 15.52; P10 2.08 -1.87 16.07; P11 -6.14 -1.70 15.86; P12 -2.23 -1.72 15.89; P13 -0.02 1.30 13.80; P19 -0.01 -4.48 13.67; In22 2.07 -3.00 13.79; In24 -2.10 -3.03 13.65; Mg73 0.04 -0.56 15.50"}, "notes_on_the_results": {"doubts": ["The single point of saddle 1, whose energy is the one used, lies 0.29 eV below the run that made its structure, so the two are probably in different electronic states."]}, "run_times": ["relaxations with the learned potential PET-MAD and D3(BJ), 6 runs (73 atoms): 24 to 70 s each on 8 vCPUs (AMD EPYC).", "r²SCAN+rVV10 relaxation in our DFT code, with the learned potential PET-MAD choosing the steps, 5 runs (73 atoms): 57 to 224 s each on 16 vCPUs (AMD EPYC, Intel Xeon).", "r²SCAN+rVV10 single point in our DFT code, with a search for lower electronic states, 23 runs (73 atoms): 69 to 390 s each on 16 vCPUs (AMD EPYC, Intel Xeon).", "search for the step's paths with the learned potential PET-MAD and D3(BJ), 2 runs (73 atoms): 2,703 to 5,114 s each on 16 vCPUs (AMD EPYC, Intel Xeon).", "r²SCAN+rVV10 search for saddles and their ends in our DFT code, with the learned potential PET-MAD choosing the steps, 3 runs (73 atoms): 4,134 to 23,864 s each on 16 vCPUs (AMD EPYC, Intel Xeon).", "rev-vdW-DF2 single point in our DFT code, with a search for lower electronic states (73 atoms): 112 s on 16 vCPUs (Intel Xeon).", "RPBE single point in our DFT code, with a search for lower electronic states (73 atoms): 88 s on 16 vCPUs (Intel Xeon).", "HSE06-D3(BJ) single point in our DFT code, with a search for lower electronic states (73 atoms): 586 s on 16 vCPUs (AMD EPYC).", "rev-vdW-DF2 single points on 7 structures in our DFT code, with a search for lower electronic states (73 atoms): 567 s on 16 vCPUs (AMD EPYC).", "RPBE single points on 7 structures in our DFT code, with a search for lower electronic states (73 atoms): 506 s on 16 vCPUs (AMD EPYC).", "HSE06-D3(BJ) single points on 7 structures in our DFT code, with a search for lower electronic states (73 atoms): 4,579 s on 16 vCPUs (Intel Xeon 6975P-C).", "r²SCAN+rVV10 force constants by finite differences in our DFT code, 15 runs (73 atoms): 332 to 1,496 s each on 16 vCPUs (AMD EPYC, AMD EPYC 9755, Intel Xeon, Intel Xeon 6975P-C).", "ωB97M-V single point in our DFT code, with a search for lower electronic states (73 atoms): 57 s on one H100.", "rev-vdW-DF2 single points on 6 structures in our DFT code, with a search for lower electronic states (73 atoms): 465 s on 16 vCPUs (AMD EPYC).", "RPBE single points on 6 structures in our DFT code, with a search for lower electronic states (73 atoms): 238 s on 16 vCPUs (AMD EPYC).", "HSE06-D3(BJ) single points on 6 structures in our DFT code, with a search for lower electronic states (73 atoms): 106 s on one H100.", "ωB97M-V single points on 6 structures in our DFT code, with a search for lower electronic states (73 atoms): 378 s on one H100."]}